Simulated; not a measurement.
{"formula": "CuMn2F9", "space_group": "C2/m", "property": "electric field gradients and quadrupole couplings", "method": {"name": "r²SCAN+U (U = 3 eV on Cu and 1.7 eV on Mn)", "program": "dft", "known_error": "In our tests on 74 crystals, none a known magnet or with a U, 83 quadrupole couplings lay typically 10% from the measured ones, but small ones can be far off, and in four salts with nearly degenerate d orbitals Fe's Mössbauer splittings were mostly 1.6 to 3 times too large."}, "notes": ["The gradients are for atoms at rest. Vzz is the tensor's principal value of largest size. A coupling is the size of eQVzz/h, for the isotope's tabulated quadrupole moment Q (Stone, IAEA, INDC(NDS)-0833, 2021). A site's number counts its element's sites in the structure's order.", "The gradients are those of the magnetic state, whose order, uneven filling of the orbitals or slight distortion can give a site a gradient or an asymmetry that the structure's symmetry forbids. Where it makes a site's atoms differ, the largest is given. An NQR line leaves out the hyperfine field of that order, which would split it.", "The remaining notes are on the crystal's structure and ground state.", "r²SCAN+U can choose the wrong magnetic order, or give one to a crystal that really has none.", "With a U, an order of the d orbitals can distort a crystal far more than it really does."], "caution": "Some of these results are doubtful; see the notes after them.", "values": {"sites": {"Cu": {"Vzz_1e21_V_per_m2": 24.0, "asymmetry": 0.03, "Vzz_axis": "towards a neighbouring F", "isotope": "63Cu", "quadrupole_coupling_size_MHz": 128, "highest_NQR_line_MHz": 63.8}, "Mn": {"Vzz_1e21_V_per_m2": -4.04, "asymmetry": 0.02, "isotope": "55Mn", "quadrupole_coupling_size_MHz": 32.2, "highest_NQR_line_MHz": 9.67}, "F1": {"Vzz_1e21_V_per_m2": 20.7, "asymmetry": 0.0}, "F2": {"Vzz_1e21_V_per_m2": 18.2, "asymmetry": 0.01}, "F3": {"Vzz_1e21_V_per_m2": 17.1, "asymmetry": 0.03}, "F4": {"Vzz_1e21_V_per_m2": 18.2, "asymmetry": 0.02}}}, "structure": {"cell": {"a": 9.316, "b": 5.37, "c": 6.61, "beta": 91}, "sites": [["Cu", "2a", 0, 0, 0], ["Mn", "4i", 0.3288, 0, 0.3323], ["F", "2d", 0, 0.5, 0.5], ["F", "4f", 0.25, 0.25, 0.5], ["F", "4i", 0.1515, 0, 0.1876], ["F", "8j", 0.0995, 0.2619, 0.8267]], "relaxed_in": "r²SCAN+U (U = 3 eV on Cu and 1.7 eV on Mn)", "starting_structure": "a calculated one, made by putting other elements into a structure from the Materials Project or the Crystallography Open Database and relaxing it with the learned potential PET-OMat"}, "ground_state": {"method": "r²SCAN+U", "program": "dft", "energy_above_hull_meV_per_atom": 54, "magnetic_order": "ferrimagnetic", "kind_of_order_is_decided_in_this_method": false}, "notes_on_the_results": {"notes": ["By Löwdin's projections, Cu's d orbitals hold 9.09 electrons, and dxy + dx²−y² − (dxz + dyz)/2 − dz² is +0.73, with z along the axis of Vzz. These counts move charge from anions to cations, so they compare only between sites with like neighbours, and to about 0.03 electron. A positive imbalance makes Vzz more positive, but uneven p orbitals, which aren't counted, often outweigh it.", "At Mn, F1, F2, F3 and F4, a coarser mesh of k-points may change the gradient by up to a quarter, or by 0.04 × 10²¹ V/m² where it is small.", "The remaining notes are on the crystal's structure and ground state.", "The crystal's relaxation began in space group P-3m1 with 12 atoms in the primitive cell, and didn't keep that symmetry.", "The magnetic order is undecided, since the lowest states are too close to rank with confidence.", "The electrons with a U may settle in several states, and this is the lowest that a search found in this cell.", "The crystal comes out as a metal with its U, which suits insulators: a U favours moments, and an order of charges or orbitals that would open a gap can be missed."]}, "run_times": {"this_property": ["r²SCAN+U single point with electric field gradients, 2 runs (12 atoms, spin-polarised): 71 s (1,152 k-points) and 88 s (486 k-points) on 16 vCPUs.", "r²SCAN+U single point (12 atoms, 486 k-points, spin-polarised): 41 s on 16 vCPUs (AMD EPYC).", "Together these used 53 vCPU-minutes."]}}